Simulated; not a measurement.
{"formula": "Rb3AcNb2O8", "space_group": "P-3m1", "property": "Bader charges", "method": {"name": "r²SCAN, with Bader's analysis of the density", "program": "our DFT code", "known_error": "In our tests on over 100 crystals, our DFT code's and VASP's mean charges of an element differed by 0.01 e in the median, and by about 0.3 e at most, in perchlorates, where our DFT code's match a calculation with all the electrons."}, "notes": ["Sites are numbered by element in the order of the structure's list, and are given only where an element's atoms differ by 0.05 e or more.", "A Bader charge is not an oxidation state: in a salt it's usually smaller, and in an alloy it also counts how the atoms share the space.", "Our own script averages the atoms' charges, and gives any maximum of the density on a bond between two like atoms of a non-metal or metalloid to those atoms.", "The values leave out spin–orbit coupling.", "The remaining notes are on the crystal's structure and ground state.", "In a wide-gap oxide of Ti, V, Nb, Ta, Mo or W, the gap in r²SCAN is typically 0 to 15% below the measured edge of absorption, by our tests."], "values": {"mean_charges_e": {"Rb": 0.87, "Ac": 2.34, "Nb": 2.65, "O": -1.28}, "charges_of_unlike_sites_e": {"O1": -1.18, "O2": -1.31}, "mean_basin_volumes_Å3": {"Rb": 27.2, "Ac": 22.1, "Nb": 11.9, "O": 20.1}}, "structure": {"cell": {"a": 6.426, "c": 8.069}, "sites": [["Rb", "1a", 0, 0, 0], ["Rb", "2d", "1/3", "2/3", 0.3207], ["Ac", "1b", 0, 0, 0.5], ["Nb", "2d", "1/3", "2/3", 0.7731], ["O", "2d", "1/3", "2/3", 0.995], ["O", "6i", 0.1765, 0.8235, 0.6884]], "relaxed_in": "r²SCAN", "starting_structure": "a calculated one from the Alexandria database"}, "ground_state": {"method": "r²SCAN", "program": "our DFT code", "energy_above_hull_meV_per_atom": 21, "magnetic_order": "none"}, "run_times": {"this_property": ["Our DFT code, r²SCAN single point with Bader charges (14 atoms, 144 k-points): 47 s on 4 vCPUs (Intel Xeon)."]}}